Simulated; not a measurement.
{"formula": "BaGaH5", "space_group": "P2_1", "property": "electric field gradients and quadrupole couplings", "method": {"name": "r²SCAN", "program": "dft", "known_error": "In our tests on 74 crystals, 83 quadrupole couplings of various elements lay typically 10% from the measured ones, and within 25% four times in five, though small ones can be far off."}, "notes": ["The gradients are for atoms at rest. Vzz is the tensor's principal value of largest size. A coupling is the size of eQVzz/h, for the isotope's tabulated quadrupole moment Q (Stone, IAEA, INDC(NDS)-0833, 2021). A site's number counts its element's sites in the structure's order.", "Our tests had no ²H.", "The remaining notes are on the crystal's structure and ground state.", "The gap in r²SCAN is typically 20 to 30% too narrow, by our tests."], "values": {"sites": {"Ba": {"Vzz_1e21_V_per_m2": 4.07, "asymmetry": 0.75, "isotope": "137Ba", "quadrupole_coupling_size_MHz": 23.2, "highest_NQR_line_MHz": 12.6}, "Ga": {"Vzz_1e21_V_per_m2": -4.08, "asymmetry": 0.07, "Vzz_axis": "at 16° to the line to its nearest atom, an H", "isotope": "69Ga", "quadrupole_coupling_size_MHz": 16.9, "highest_NQR_line_MHz": 8.44}, "H1": {"Vzz_1e21_V_per_m2": 1.03, "asymmetry": 0.21, "isotope": "2H", "quadrupole_coupling_size_MHz": 0.071, "highest_NQR_line_MHz": 0.057}, "H2": {"Vzz_1e21_V_per_m2": 1.27, "asymmetry": 0.02, "isotope": "2H", "quadrupole_coupling_size_MHz": 0.088, "highest_NQR_line_MHz": 0.066}, "H3": {"Vzz_1e21_V_per_m2": -0.046, "asymmetry": 0.06, "isotope": "2H", "quadrupole_coupling_size_MHz": 0.0032, "highest_NQR_line_MHz": 0.0024}, "H4": {"Vzz_1e21_V_per_m2": 0.95, "asymmetry": 0.12, "isotope": "2H", "quadrupole_coupling_size_MHz": 0.066, "highest_NQR_line_MHz": 0.051}, "H5": {"Vzz_1e21_V_per_m2": 1.03, "asymmetry": 0.21, "isotope": "2H", "quadrupole_coupling_size_MHz": 0.071, "highest_NQR_line_MHz": 0.057}}}, "structure": {"cell": {"a": 4.991, "b": 4.564, "c": 8.623, "beta": 90.03}, "sites": [["Ba", "2a", 0.2491, 0, 0.3375], ["Ga", "2a", 0.2514, 0.0892, 0.8586], ["H", "2a", -0.0037, 0.9839, 0.7627], ["H", "2a", 0.2477, 0.9724, 0.0283], ["H", "2a", 0.2507, 0.4965, 0.5162], ["H", "2a", 0.2513, 0.4359, 0.8415], ["H", "2a", 0.4894, 0.4842, 0.2333]], "relaxed_in": "r²SCAN", "starting_structure": "a calculated one from the Materials Project"}, "ground_state": {"method": "r²SCAN", "program": "dft", "energy_above_hull_meV_per_atom": 0, "magnetic_order": "none"}, "notes_on_the_results": {"notes": ["Among the atoms of Ga, Vzz lies along 2 different directions.", "By Löwdin's projections, Ga's p orbital along the axis of Vzz holds 0.70 electrons, and the two across it 0.63 each on average. These counts move charge from anions to cations, so they compare only between sites with like neighbours, and to about 0.03 electron. In our tests an imbalance of under 0.2 electron followed the gradient poorly.", "The remaining notes are on the crystal's structure and ground state.", "The crystal's structure is within 0.1 Å of space group Pmn2_1."]}, "run_times": {"this_property": ["r²SCAN single point with electric field gradients (14 atoms, 192 k-points): 16 s on 4 vCPUs (AMD EPYC).", "r²SCAN single point (14 atoms, 192 k-points): 49 s on 4 vCPUs (Intel Xeon).", "Together these used 4.3 vCPU-minutes."]}}